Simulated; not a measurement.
{"formula": "Cs3Mg2PuCl9", "space_group": "P-3m1", "property": "relaxed structure and formation energy", "method": {"name": "r²SCAN+rVV10", "program": "dft", "known_error": "On compounds of Pa to Cm in our tests, with or without rVV10, it missed over 50 measured formation enthalpies by 0.07 to 0.08 eV per atom and 147 volumes by 2.2% on average."}, "notes": ["A learned potential took the relaxation's first steps, and DFT finished it. No distortion of lower symmetry was looked for, except any that an order of spins or orbitals brings, so the crystal may be unstable against one.", "The values with spin–orbit coupling rest on a further run, with no atom moved and the spins started along c. All the others leave it out. With Pa to Cm we haven't tested the coupling's effect on the formation energy against measurement, and it can differ much between functionals and between programs.", "The hull is built from a list of measured and predicted phases of these elements, in the same method. Most of those were relaxed by a learned potential and then loosely by DFT, which in a few left the potential's cell as it was.", "In our tests the cohesive energies of Th to Cm missed by up to 1 eV per atom.", "The density takes Pu's mass number as 244.", "A label such as Cs1 counts that element's sites, in the structure's order.", "The formation energy is relative to bcc Cs, hcp Mg, distorted δ-Pu (not its usual form, antiferromagnetic in r²SCAN+rVV10, unlike the real metal) and Cl₂ molecules.", "Our list of phases has no other structure of this formula, so none was compared.", "A partly filled 5f shell has several states in r²SCAN, and a calculation can end in one that is up to 0.1 eV per atom above the lowest, with another gap and another ranking of the magnetic orders. In our tests, r²SCAN put plutonium's dihalides, Pu₂Cl₅ and Pu₂Br₅ 50 to 150 meV per atom below mixtures of the metal and the trihalide. That is doubtful, since a study of the phase diagram of Pu and PuCl₃ found no lower chloride (Los Alamos report LADC-5728).", "The moments on plutonium are the spins alone, without the orbital moment, which opposes the spin and is usually as large or larger. The real moments on plutonium, and their order, may be quite different, or they may vanish. With five 5f electrons plutonium's real moment is about 1 μB at most, and with six it is zero, so a larger spin here doesn't mean a larger real moment.", "Plutonium has no stable isotope, so this crystal is radioactive.", "Its two gaps alone don't show whether spin–orbit coupling has inverted the bands.", "With spin–orbit coupling a gap in r²SCAN+rVV10 is usually too narrow, unless the bands are inverted, so it needn't be nearer the real one than the gap without.", "r²SCAN+rVV10 can choose the wrong magnetic order, or give one to a crystal that really has none."], "caution": "Some of these results are doubtful; see the notes after them.", "values": {"formation_energy_eV_per_atom": -2.327, "energy_above_hull_meV_per_atom": 21, "cohesive_energy_eV_per_atom": 3.76, "band_gap_eV": 0.44, "gap_is_direct": true, "least_direct_gap_eV": 0.44, "density_g_per_cm3": 3.95, "volume_Å3_per_atom": 28.31, "magnetic_order": "ferromagnetic", "kind_of_order_is_decided_in_this_method": false, "net_moment_μB_per_formula_unit": 6.0, "formation_energy_with_spin_orbit_eV_per_atom": -2.302, "band_gap_with_spin_orbit_eV": 0.09, "dimensions_of_bonding": 3, "is_polar": false, "nearest_neighbours_Å": {"Mg–Cl": 2.49, "Pu–Cl": 2.8, "Cs–Cl": 3.65}, "neighbours": {"Cs1": "12 Cl (6 at 3.65 and 6 at 3.68 Å) [CsCl₁₂ cuboctahedron]", "Cs2": "12 Cl (3 at 3.67, 6 at 3.68 and 3 at 3.77 Å) [CsCl₁₂ cuboctahedron]", "Mg": "6 Cl (3 at 2.49 and 3 at 2.54 Å) [MgCl₆ octahedron]", "Pu": "6 Cl at 2.80 Å [PuCl₆ octahedron]", "Cl1": "2 Mg at 2.54 Å (180° apart) and 4 Cs (2 at 3.67 and 2 at 3.68 Å)", "Cl2": "1 Mg at 2.49 Å, 1 Pu at 2.80 Å and 4 Cs (1 at 3.65, 2 at 3.68 and 1 at 3.77 Å)"}, "lowest_mixture_of_other_formulas": [{"formula": "CsMgCl3", "space_group": "P6_3/mmc", "share_of_atoms": 0.667, "formation_energy_eV_per_atom": -2.352, "structure_is_from": "the Materials Project"}, {"formula": "Pu2Cl5", "space_group": "C2/c", "share_of_atoms": 0.187, "formation_energy_eV_per_atom": -2.505, "structure_is_from": "OQMD"}, {"formula": "CsCl", "space_group": "Pm-3m", "share_of_atoms": 0.133, "formation_energy_eV_per_atom": -2.341, "structure_is_from": "the Materials Project"}, {"formula": "Pu", "share_of_atoms": 0.013}], "energy_above_that_mixture_meV_per_atom": 21}, "structure": {"cell": {"a": 7.353, "c": 9.071}, "sites": [["Cs", "1a", 0, 0, 0], ["Cs", "2d", "1/3", "2/3", 0.3306], ["Mg", "2d", "1/3", "2/3", 0.8471], ["Pu", "1b", 0, 0, 0.5], ["Cl", "3e", 0.5, 0, 0], ["Cl", "6i", 0.1765, 0.8235, 0.6835]], "relaxed_in": "r²SCAN+rVV10", "before_relaxation": {"source": "a calculated one from the Alexandria database", "space_group": "P-3m1", "cell": {"a": 7.486, "c": 9.218}, "sites": [["Cs", "1a", 0, 0, 0], ["Cs", "2d", "1/3", "2/3", 0.3273], ["Mg", "2d", "1/3", "2/3", 0.8448], ["Pu", "1b", 0, 0, 0.5], ["Cl", "3e", 0.5, 0, 0], ["Cl", "6i", 0.1757, 0.8243, 0.6811]]}}, "notes_on_the_results": {"notes": ["Through its 6 Cl, Mg shares corners with 3 Mg (Mg–Cl–Mg 180°) and 3 Pu. Through its 6 Cl, Pu shares corners with 6 Mg. That count leaves out Cs.", "The magnetic order is undecided, since the lowest states are too close to rank with confidence. The spins lie 7.4 Å or more apart and hardly couple, so they would be paramagnetic at all but the lowest temperatures.", "The band gap is direct, at Γ. Both edges of the gap belong to the majority spin. r²SCAN puts the filled 5f levels of plutonium too high and the empty ones too low, so the real gap may be much wider than r²SCAN's, as it was by 1.5 to 2 eV in our tests of three dioxides."]}, "run_times": {"relaxation_and_ground_state": ["The learned potential PET-OMat, first guess at the structure, which DFT may not use (15 atoms): 6 s on 4 vCPUs (AMD EPYC).", "r²SCAN+rVV10 single point (15 atoms, 18 k-points, spin-polarised): 2.1 min on 4 vCPUs (Intel Xeon).", "r²SCAN+rVV10 single point, 18 runs (spin-polarised): from 13 s (15 atoms, 144 k-points, light settings) to 3.1 min (15 atoms, 90 k-points) on 16 vCPUs, summing to 17 min.", "r²SCAN+rVV10 relaxation, 3 runs (spin-polarised): from 58 s (15 atoms, 100 k-points, 5 steps) to 8.7 min (30 atoms, 24 k-points, 4 steps) on 16 vCPUs, summing to 13 min.", "r²SCAN+rVV10 single point with band energies, 3 runs (15 atoms, spin-polarised): from 49 s (36 k-points, bands at 12 k-points) to 3.7 min (90 k-points, bands at 87 k-points) on 16 vCPUs, summing to 7.9 min.", "r²SCAN+rVV10+SOC single point with band energies, 2 runs (15 atoms, 36 k-points): 14 min (with a search for the band edges over many further k-points) and 16 min (bands at 12 k-points) on 32 vCPUs (Intel Xeon).", "Together these used 26 vCPU-hours."]}}